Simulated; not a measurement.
{"formula": "Ca5MgZn4", "space_group": "P4/mmm", "property": "Bader charges", "method": {"name": "r²SCAN, with Bader's analysis of the density", "program": "our DFT code", "known_error": "In our tests on over 100 crystals, our DFT code's and VASP's mean charges of an element differed by 0.01 e in the median, and by about 0.3 e at most, in perchlorates, where our DFT code's match a calculation with all the electrons."}, "notes": ["Sites are numbered by element in the order of the structure's list, and are given only where an element's atoms differ by 0.05 e or more.", "A Bader charge is not an oxidation state: in a salt it's usually smaller, and in an alloy it also counts how the atoms share the space.", "Our own script averages the atoms' charges, and gives any maximum of the density on a bond between two like atoms of a non-metal or metalloid to those atoms.", "Electrons between the atoms, as in an electride, count as an atom's unless the density has a maximum there."], "structure": {"cell": {"a": 3.664, "c": 19.147}, "sites": [["Ca", "1a", 0, 0, 0], ["Ca", "2g", 0, 0, 0.191], ["Ca", "2g", 0, 0, 0.38], ["Mg", "1d", 0.5, 0.5, 0.5], ["Zn", "2h", 0.5, 0.5, 0.095], ["Zn", "2h", 0.5, 0.5, 0.2874]], "relaxed_in": "r²SCAN", "starting_structure": "a calculated one from the Alexandria database"}, "values": {"mean_charges_e": {"Ca": 1.27, "Mg": -0.9, "Zn": -1.36}, "charges_of_unlike_sites_e": {"Ca1": 1.29, "Ca2": 1.29, "Ca3": 1.23, "Zn1": -1.29, "Zn2": -1.42}, "mean_basin_volumes_Å3": {"Ca": 16.0, "Mg": 39.8, "Zn": 34.3}}, "ground_state": {"method": "r²SCAN", "program": "our DFT code", "energy_above_hull_meV_per_atom": 21, "magnetic_order": "none"}, "run_times": {"this_property": ["Our DFT code, r²SCAN single point with Bader charges (10 atoms, 392 k-points): 34 s on 4 vCPUs (AMD EPYC)."]}}